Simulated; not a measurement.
{"step": "SiF3I* → SiF2I* + F*", "face": "PtSi(011)", "about": "Part of a network of reactions for the thermal atomic layer deposition of PtSi on itself. The slab was cut from the crystal at rev-vdW-DF2's lattice (a = 5.657, b = 3.626, c = 5.967 Å), and is 8.2 Å thick, with its lowest 50% of atoms held and Si outermost. In rev-vdW-DF2 it had the lowest surface energy of 37 endings of 9 low-index faces that aren't polar, each in its smallest cell, at chemical potentials midway between those of the film's equilibria with its two neighbouring solids. In rev-vdW-DF2's tests of this slab with Cl, CO and an adatom, a finer k-mesh than the energies' moved an energy of adsorption by up to 0.02 eV (1.4%), and more held layers by 0.11 eV (9.7%), where the percentages are of those energies' mean size.", "method": "Plane-wave PAW DFT in our DFT code. rev-vdW-DF2 made the structures and vibrations, from starts that learned potentials proposed, and r²SCAN+rVV10, optB88-vdW and RPBE are single points on those structures. optB88-vdW is close kin to rev-vdW-DF2, so their agreement shows little, and RPBE has no dispersion, so it binds large fragments too weakly. A star marks what is adsorbed. Each fragment is alone in its cell on a clean face, where a film that grows is crowded and rough. Energies are electronic, with no zero-point energy unless they say so. The slab is Pt48Si48, with its lowest 48 atoms held, in a cell of 1.58 nm² by 27.5 Å, with a dipole correction. Its k-mesh is 2×2 shifted for structures and 2×2 shifted for energies, which are extrapolated from a Gaussian smearing of 0.2 eV. Each energy had a search for lower electronic states. rev-vdW-DF2's also tested for a magnet, and the other methods have spin only where it found one. Wavenumbers are with the slab held still, so by the reduced mass the stretch of a bond to one of its atoms is too low, by up to about half where that atom is much the lighter. Reactants and products are each at their lowest found, and apart, from runs that aren't among those timed here. For a metal complex that any cycle doses, a whole silane, H2, O2, O3 and N2O, that is only among the forms in which it lands from the gas. Free molecules and solids were relaxed in rev-vdW-DF2 too, in cells and meshes of their own, and each method has one cutoff for them and the slab. Atoms count as bonded within 1.22 times the sum of their covalent radii plus 0.1 Å, and hollows of different stacking aren't told apart.", "search": "The learned potential PET-MAD began 36 scans and 80 guesses with the bonds half made, and refined the lowest. Another learned potential climbed from 32 copies of the lowest tops. DFT tried 3 of the lowest paths, and a lower one may exist. Moves between sites and conformers are taken to be faster than the step. One calculator jumped between all these structures, which is the likely cause of any warning on its trajectory's energy.", "known_errors": ["Against 15 barriers of small molecules on Ru, Rh, Ir and NiAl, derived from measurements (three are those of functionals that match molecular beams, one of them RPBE), the mean absolute error was 0.41 eV (46% of the mean size) in rev-vdW-DF2, 0.50 (55%) in r²SCAN+rVV10, 0.35 (39%) in optB88-vdW and 0.16 (18%) in RPBE. On average rev-vdW-DF2 put the 7 from the gas 0.56 eV (77%) too low, the 5 splittings on the surface 0.29 eV (31%) too low and the 3 recombinations 0.28 eV (22%) too high. In rev-vdW-DF2, 29 differences between them of over 0.2 eV (0.87 on average) were 58% off, and 86% had the right sign. So rev-vdW-DF2 missed our pass mark (0.2 eV and 25%, with differences under 50% off and 85% right in sign). RPBE met it. Trends between faces are barely tested. No measured case had a halogen, a precursor or a large ligand, or was on Mo or a silicide.", "A random 162 steps were searched again on PET-MAD alone, about three times as hard and from another seed. In rev-vdW-DF2 its top was over 0.1 eV lower (about 14% of a typical barrier) in 24, and that much higher in 11. Only 10 of the lower ones were converged saddles that lead to the products, and those were at most 0.5 eV lower.", "As a test of the program alone, VASP made r²SCAN+rVV10 single points on the same structures for 1099 steps of smaller fragments without spin. Its barriers differed from our DFT code's by a mean 0.004 eV (0.6% of their mean size), and by at most 0.03."], "outcome": "The top is a saddle that was converged on DFT's forces, with a negative curvature along its mode. DFT relaxations from its two sides gave the structures before and after it. Those could stop at 0.05 eV/Å, so either may be a shelf and no true minimum.", "top_above_the_reactants_eV": {"rev-vdW-DF2": 0.78, "r²SCAN+rVV10": 0.91, "optB88-vdW": 0.83, "RPBE": 1.04, "range": "0.26 eV, 29% of their mean size (0.13 eV without RPBE)"}, "top_above_the_free_molecule_eV": {"rev-vdW-DF2": 0.44, "r²SCAN+rVV10": 0.51, "optB88-vdW": 0.38, "RPBE": 1.22, "range": "0.84 eV, 132% of their mean size (0.13 eV without RPBE)", "signs": "agree"}, "reaction_energy_eV": {"rev-vdW-DF2": -1.2, "r²SCAN+rVV10": -1.4, "optB88-vdW": -1.15, "RPBE": -1.18, "range": "0.25 eV, 20% of their mean size (0.25 eV without RPBE)", "signs": "agree"}, "rates": {"about": "By transition-state theory, at kT/h over the highest in free energy of the top and the two sides, with no tunnelling, diffusion or count of equivalent paths. Where two fragments meet, a constant is per site, and is to be multiplied by both coverages. The adsorbate's atoms vibrate harmonically on a rigid slab, with imaginary modes and those under 50 cm⁻¹ raised to that, which understates the entropy of what is loosely bound.", "°C": [200, 300, 400], "forward": {"rev-vdW-DF2_zero_point_change_to_the_top_eV": -0.06, "rev-vdW-DF2_prefactor_over_the_top_at_300_°C_per_s": "4.5e+12", "log10_rate_constant_per_s": {"rev-vdW-DF2": [5.0, 6.4, 7.3], "r²SCAN+rVV10": [3.5, 5.2, 6.3], "optB88-vdW": [4.5, 5.9, 7.0], "RPBE": [2.2, 4.1, 5.4], "range": [2.8, 2.3, 1.9], "range_without_RPBE": [1.5, 1.2, 1.0]}}, "backward": {"rev-vdW-DF2_zero_point_change_to_the_top_eV": -0.04, "rev-vdW-DF2_prefactor_over_the_top_at_300_°C_per_s": "1.4e+13", "log10_rate_constant_per_s": {"rev-vdW-DF2": [-7.5, -3.8, -1.3], "r²SCAN+rVV10": [-11.1, -6.8, -3.8], "optB88-vdW": [-7.5, -3.9, -1.3], "RPBE": [-10.1, -6.0, -3.1], "range": [3.6, 3.0, 2.5], "range_without_RPBE": [3.6, 3.0, 2.5]}}, "from_the_gas": {"about": "Of an ideal gas that is trapped at every collision, and then either leaves or takes this step, on 15 sites a nm².", "collisions_per_site_and_s_at_10_Pa": [5500.0, 5000.0, 4600.0], "log10_chance_per_collision": {"rev-vdW-DF2": [-8.2, -7.3, -6.5], "r²SCAN+rVV10": [-9.0, -7.9, -7.1], "optB88-vdW": [-7.6, -6.7, -6.1], "RPBE": [-16.6, -14.1, -12.4], "range": [9.0, 7.4, 6.3], "range_without_RPBE": [1.4, 1.2, 1.0]}}}, "in_rev-vdW-DF2": {"apart": {"SiF3I*": "no bond to the slab", "F*": "F to 1 Si", "SiF2I*": "Si to 1 Si"}, "along_the_path": {"before": {"eV_against_the_top_on_the_structures_mesh": -0.73, "parting_Si2–F4_Å": 1.59, "bonded": "no bond to the slab"}, "top": {"eV_against_the_top_on_the_structures_mesh": 0.0, "parting_Si2–F4_Å": 1.79, "bonded": "F to 1 Si; I to 1 Si"}, "after": {"eV_against_the_top_on_the_structures_mesh": -0.74, "parting_Si2–F4_Å": 2.69, "bonded": "F to 1 Si; I to 1 Si"}}, "at_the_top": {"bonds_to_the_slab_Å": {"F4–Si(s)": [1.89], "I5–Si(s)": [2.85]}, "own_bonds_Å": {"F1–Si2": 1.6, "Si2–F3": 1.6, "Si2–F4": 1.79, "Si2–I5": 2.71}, "bader_charge_e": -0.46, "bader_charges_e": {"F1": -0.84, "Si2": 2.25, "F3": -0.85, "F4": -0.91, "I5": -0.11}, "work_function_eV": {"clean": 5.07, "with_it": 5.11}, "largest_move_of_a_slab_atom_Å": 0.18, "wavenumbers_cm-1": "115i 20 35 48 70 76 106 118 134 248 280 337 394 809 885", "structure_Å": "F1 0.00 0.00 4.10; Si2 0.66 0.99 3.03; F3 2.24 0.99 3.31; F4 0.67 -0.17 1.66; I5 -0.40 3.27 2.05; Si(s) 1.01 -0.44 -0.18; Si(s) -1.30 5.11 0.06"}}, "notes": ["SiF3I* is taken as it lands from the gas, with no full bond from its Si to the slab. A form with one may be much lower, and may be the one in which it lands on another face.", "Past the top further bonds part, to give SiF2* + F* + I*, so the path doesn't end at the equation's products, and any backward rate follows only from detailed balance.", "In RPBE the reactant lies above the free molecule at this structure, so that method's rates here mean little."], "run_times": ["a search for a fragment's poses with the learned potential PET-MAD (101 atoms): 925 s on 16 vCPUs (Intel Xeon).", "a search for a step's saddles with the learned potential PET-MAD (101 atoms): 3,679 s on 16 vCPUs (AMD EPYC).", "rev-vdW-DF2 search for a saddle and its ends in our DFT code, with the learned potential PET-MAD choosing the steps, 2 runs (101 atoms): 1,062 to 1,989 s each on 16 vCPUs (AMD EPYC).", "rev-vdW-DF2 relaxation of a slab in our DFT code (96 atoms): 43 s on 16 vCPUs (AMD EPYC).", "rev-vdW-DF2 single point on a slab in our DFT code, with a search for lower electronic states, 3 runs (96 to 101 atoms): 36 to 480 s each on 16 vCPUs (AMD EPYC, Intel Xeon).", "r²SCAN+rVV10 single point on a slab in our DFT code, with a search for lower electronic states, 2 runs (96 to 101 atoms): 139 to 727 s each on 16 vCPUs (AMD EPYC, Intel Xeon).", "optB88-vdW single point on a slab in our DFT code, with a search for lower electronic states, 2 runs (96 to 101 atoms): 39 to 49 s each on 16 vCPUs (AMD EPYC).", "RPBE single point on a slab in our DFT code, with a search for lower electronic states, 2 runs (96 to 101 atoms): 25 to 37 s each on 16 vCPUs (AMD EPYC).", "searches for saddles and their ends with a learned potential, and not DFT (101 atoms): 22 s on one shared H100.", "rev-vdW-DF2 force constants of an adsorbate by finite differences in our DFT code (101 atoms): 1,523 s on 16 vCPUs (Intel Xeon)."]}